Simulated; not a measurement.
{"pair": "Ne–Hg", "atomic_numbers": [10, 80], "series": ["Short-range repulsion between Ne and another atom", "Short-range repulsion between Hg and another atom"], "about": "The energy of two neutral atoms as they're pushed together, over that of the separate atoms in the same method. It sets how an ion scatters and slows in plasma etching, sputtering and implantation. Each value is that of the lowest electronic state found with the nuclei at rest. A real collision can be too fast to stay in that state, and can eject electrons, and in a solid the neighbours change the last few eV.", "method": "All-electron calculations in PySCF, spin-unrestricted, with scalar relativity (spin-free X2C), Gaussian nuclei, density fitting and no spin–orbit coupling. The basis is Dyall's uncontracted all-electron triple-zeta one, to which we added even-tempered diffuse functions, and d and f functions in its gaps. It has no counterpoise correction. Of the functionals, r²SCAN is the main one, and only ωB97M-V has a term for dispersion.", "search": "At each distance r²SCAN searched the spins and the numbers of filled σ, π, δ and φ orbitals, in the like double-zeta basis, with real orbitals and the symmetry C2v. It moved one electron at a time, tried the neighbouring distances' configurations and orbitals, and tried opposite spins on the two atoms. The other methods ranked up to twelve of its configurations within 2 eV of its lowest, in that basis. Its own lowest few and each of theirs were then run in the triple-zeta basis, where each method gives its lowest. They all start from r²SCAN's orbitals, so they can miss a state that it puts higher or lacks, as where Hartree–Fock would part the two spins further, or slide into another of the same symmetry. No solution's stability was tested, so one may be a saddle point, and too high. For each free atom, up to eight within 2 eV were run in every method. A d-block atom was also run from every high-spin filling of its s and d orbitals, and of their hybrids. Under about 100 eV, Hartree–Fock then made a like search of its own for the pair, and gives the lower of its two results. MP2 and CCSD(T) weren't run on that search's states.", "correlated_methods": "CCSD(T) is unrestricted MP2 in the triple-zeta basis, plus the difference between CCSD(T) and MP2 in the double-zeta one, without its highest empty orbitals. For the pair it's the lowest over the configurations that are lowest in r²SCAN, ωB97M-V or MP2. A run with an amplitude over 0.6 has broken down, and isn't counted, for the pair or for an atom. CCSD(T) also needs the same Hartree–Fock determinant in both bases. So under 100 eV it isn't given where a jump in the difference between their MP2 correlation energies suggests otherwise, as at about 0.2% of points. MP2 and CCSD(T) correlate the outer 20 of the 90 electrons, and are given only at distances where a gap still lies between those and the rest. In MP2 tests of four heavy pairs that freeze shallow shells, that raised the repulsion by up to 4% at 20 to 110 eV, and by up to 16% at a few eV.", "formulas": "ZBL, Kr–C and Molière aren't calculations of this pair. They're the general screened Coulomb formulas that simulators of sputtering and implantation use, with the last two on Firsov's screening length, as in SDTrimSP's manual (Mutzke et al., report IPP 2019-02).", "numerical_checks": "A sample of 89 pairs was searched again, about twice as widely. Atoms with open d shells are the hardest to search, and there is one such atom in 39 of those pairs, and two in 14. Of the sample's 1845 distances, the second search was over 0.05 eV lower at 5 (at worst by 0.08 eV, for Mg–La at 2.2 Å, or 4% of its energy of 2.11 eV), and the first at 4 (at worst by 0.12 eV, for Br–Zr at 2 Å, or 7.1% of its energy of -1.67 eV). At 24 test geometries of 12 pairs, a much finer grid, exact integrals on the same density, and dropping fewer nearly dependent functions each moved r²SCAN's repulsion by at most 0.004 eV, and at most 0.7%.", "lab_check": "This sort of pair hasn't been checked against measurements, which we have only for pairs of noble gases. Pairs of noble gases missed our check against 26 curves of 14 pairs, which were fitted to the scattering of fast beams between 1954 and 1974, and mostly come from one review (Leonas, Sov. Phys. Usp. 15, 266 (1973)). At the middles of those curves, from 0.4 to 78 eV, r²SCAN's closest approach is off by a mean 5.4% (the mark was 5%, the signed mean is +3.7% and the worst 13%), CCSD(T)'s by 5.4% and the ZBL formula's by 9.7%. In its changes between pairs, of a mean 0.61 Å, r²SCAN is off by 21% (the mark was a third), with the right sign in 219 of the 222 over 0.1 Å.", "free_atoms_in_r²SCAN": {"Ne": {"spin": 0, "highest_filled_level_eV": -13.97}, "Hg": {"spin": 0, "highest_filled_level_eV": -7.01}}, "energies_eV": [{"distance_Å": 0.25, "r²SCAN": 7691.1, "LDA": 7679.2, "PBE0": 7689.2, "ωB97M-V": 7691.9, "Hartree–Fock": 7695.6, "MP2": 7694.6, "CCSD(T)": 7695.0, "ZBL": 8305.0, "Kr–C": 7734.3, "Molière": 7800.6}, {"distance_Å": 0.3, "r²SCAN": 4935.6, "LDA": 4926.5, "PBE0": 4933.9, "ωB97M-V": 4936.0, "Hartree–Fock": 4937.0, "MP2": 4936.6, "CCSD(T)": 4936.9, "ZBL": 5380.2, "Kr–C": 5007.6, "Molière": 5248.5}, {"distance_Å": 0.35, "r²SCAN": 3324.5, "LDA": 3316.5, "PBE0": 3323.2, "ωB97M-V": 3324.9, "Hartree–Fock": 3326.2, "MP2": 3325.8, "CCSD(T)": 3326.1, "ZBL": 3638.5, "Kr–C": 3377.9, "Molière": 3694.2}, {"distance_Å": 0.4, "r²SCAN": 2330.5, "LDA": 2323.0, "PBE0": 2329.3, "ωB97M-V": 2330.8, "Hartree–Fock": 2332.4, "MP2": 2332.4, "CCSD(T)": 2332.5, "ZBL": 2544.6, "Kr–C": 2351.4, "Molière": 2683.3}, {"distance_Å": 0.45, "r²SCAN": 1676.2, "LDA": 1669.7, "PBE0": 1675.2, "ωB97M-V": 1676.6, "Hartree–Fock": 1677.8, "MP2": 1678.6, "CCSD(T)": 1678.5, "ZBL": 1828.2, "Kr–C": 1678.8, "Molière": 1993.3}, {"distance_Å": 0.5, "r²SCAN": 1225.4, "LDA": 1219.7, "PBE0": 1224.4, "ωB97M-V": 1225.7, "Hartree–Fock": 1226.4, "MP2": 1227.8, "CCSD(T)": 1227.6, "ZBL": 1342.8, "Kr–C": 1224.0, "Molière": 1505.6}, {"distance_Å": 0.6, "r²SCAN": 682.5, "LDA": 678.0, "PBE0": 681.8, "ωB97M-V": 682.8, "Hartree–Fock": 683.6, "MP2": 684.7, "CCSD(T)": 684.5, "ZBL": 763.0, "Kr–C": 684.5, "Molière": 889.6}, {"distance_Å": 0.7, "r²SCAN": 401.8, "LDA": 398.1, "PBE0": 401.3, "ωB97M-V": 402.1, "Hartree–Fock": 403.4, "MP2": 403.9, "CCSD(T)": 403.8, "ZBL": 456.8, "Kr–C": 403.4, "Molière": 542.8}, {"distance_Å": 0.8, "r²SCAN": 246.8, "LDA": 243.9, "PBE0": 246.4, "ωB97M-V": 247.2, "Hartree–Fock": 248.0, "MP2": 248.5, "CCSD(T)": 248.5, "ZBL": 284.3, "Kr–C": 247.2, "Molière": 338.6}, {"distance_Å": 0.9, "r²SCAN": 156.4, "LDA": 154.0, "PBE0": 156.1, "ωB97M-V": 156.8, "Hartree–Fock": 157.4, "MP2": 157.7, "CCSD(T)": 157.8, "ZBL": 182.3, "Kr–C": 155.9, "Molière": 214.6}, {"distance_Å": 1.0, "r²SCAN": 101.6, "LDA": 99.66, "PBE0": 101.4, "ωB97M-V": 102.0, "Hartree–Fock": 102.4, "MP2": 102.6, "CCSD(T)": 102.8, "ZBL": 119.9, "Kr–C": 100.5, "Molière": 137.8}, {"distance_Å": 1.1, "r²SCAN": 66.7, "LDA": 65.05, "PBE0": 66.6, "ωB97M-V": 67.0, "Hartree–Fock": 67.42, "MP2": 67.45, "CCSD(T)": 67.64, "ZBL": 80.47, "Kr–C": 65.91, "Molière": 89.38}, {"distance_Å": 1.2, "r²SCAN": 44.05, "LDA": 42.36, "PBE0": 43.89, "ωB97M-V": 44.09, "Hartree–Fock": 44.53, "MP2": 44.35, "CCSD(T)": 44.51, "ZBL": 55.03, "Kr–C": 43.77, "Molière": 58.46}, {"distance_Å": 1.3, "r²SCAN": 28.8, "LDA": 27.49, "PBE0": 28.74, "ωB97M-V": 28.84, "Hartree–Fock": 29.56, "MP2": 29.0, "CCSD(T)": 29.11, "ZBL": 38.27, "Kr–C": 29.36, "Molière": 38.5}, {"distance_Å": 1.4, "r²SCAN": 18.98, "LDA": 17.95, "PBE0": 18.98, "ωB97M-V": 19.03, "Hartree–Fock": 19.57, "MP2": 19.13, "CCSD(T)": 19.2, "ZBL": 27.03, "Kr–C": 19.86, "Molière": 25.51}, {"distance_Å": 1.5, "r²SCAN": 12.63, "LDA": 11.81, "PBE0": 12.67, "ωB97M-V": 12.69, "Hartree–Fock": 13.12, "MP2": 12.76, "CCSD(T)": 12.81, "ZBL": 19.36, "Kr–C": 13.51, "Molière": 16.98}, {"distance_Å": 1.6, "r²SCAN": 8.481, "LDA": 7.817, "PBE0": 8.558, "ωB97M-V": 8.552, "Hartree–Fock": 8.923, "MP2": 8.608, "CCSD(T)": 8.641, "ZBL": 14.05, "Kr–C": 9.249, "Molière": 11.36}, {"distance_Å": 1.8, "r²SCAN": 3.929, "LDA": 3.475, "PBE0": 4.033, "ωB97M-V": 4.005, "Hartree–Fock": 4.322, "MP2": 4.053, "CCSD(T)": 4.073, "ZBL": 7.657, "Kr–C": 4.388, "Molière": 5.14}, {"distance_Å": 2.0, "r²SCAN": 1.865, "LDA": 1.546, "PBE0": 1.968, "ωB97M-V": 1.933, "Hartree–Fock": 2.213, "MP2": 1.973, "CCSD(T)": 1.993, "ZBL": 4.34, "Kr–C": 2.11, "Molière": 2.355}, {"distance_Å": 2.2, "r²SCAN": 0.893, "LDA": 0.666, "PBE0": 0.98, "ωB97M-V": 0.946, "Hartree–Fock": 1.182, "MP2": 0.976, "CCSD(T)": 0.996, "ZBL": 2.539, "Kr–C": 1.026, "Molière": 1.09}, {"distance_Å": 2.4, "r²SCAN": 0.422, "LDA": 0.263, "PBE0": 0.491, "ωB97M-V": 0.461, "Hartree–Fock": 0.65, "MP2": 0.481, "CCSD(T)": 0.499, "ZBL": 1.523, "Kr–C": 0.503, "Molière": 0.509}, {"distance_Å": 2.6, "r²SCAN": 0.192, "LDA": 0.081, "PBE0": 0.244, "ωB97M-V": 0.219, "Hartree–Fock": 0.364, "MP2": 0.231, "CCSD(T)": 0.246, "ZBL": 0.931, "Kr–C": 0.248, "Molière": 0.239}, {"distance_Å": 2.8, "r²SCAN": 0.08, "LDA": 0.003, "PBE0": 0.117, "ωB97M-V": 0.098, "Hartree–Fock": 0.206, "MP2": 0.105, "CCSD(T)": 0.116, "ZBL": 0.578, "Kr–C": 0.123, "Molière": 0.113}, {"distance_Å": 3.0, "r²SCAN": 0.026, "LDA": -0.025, "PBE0": 0.053, "ωB97M-V": 0.039, "Hartree–Fock": 0.117, "MP2": 0.042, "CCSD(T)": 0.05, "ZBL": 0.363, "Kr–C": 0.062, "Molière": 0.054}], "closest_approach": {"about": "The turning point of a head-on collision with that energy in the centre-of-mass frame, by interpolating each method's energies.", "values": [{"energy_eV": 1, "distance_Å": {"r²SCAN": 2.169, "LDA": 2.105, "PBE0": 2.194, "ωB97M-V": 2.184, "Hartree–Fock": 2.255, "MP2": 2.193, "CCSD(T)": 2.199, "ZBL": 2.571, "Kr–C": 2.207, "Molière": 2.222}, "formulas'_errors_in_%_of_r²SCAN's_distance": {"ZBL": 18.5, "Kr–C": 1.7, "Molière": 2.5}, "of_the_methods_but_Hartree–Fock": {"spread_in_%_of_r²SCAN's_distance": 4.3, "against_ZBL": "all stop the atoms closer together"}}, {"energy_eV": 3, "distance_Å": {"r²SCAN": 1.872, "LDA": 1.836, "PBE0": 1.882, "ωB97M-V": 1.879, "Hartree–Fock": 1.907, "MP2": 1.883, "CCSD(T)": 1.885, "ZBL": 2.137, "Kr–C": 1.903, "Molière": 1.938}, "formulas'_errors_in_%_of_r²SCAN's_distance": {"ZBL": 14.1, "Kr–C": 1.7, "Molière": 3.5}, "of_the_methods_but_Hartree–Fock": {"spread_in_%_of_r²SCAN's_distance": 2.6, "against_ZBL": "all stop the atoms closer together"}}, {"energy_eV": 10, "distance_Å": {"r²SCAN": 1.558, "LDA": 1.54, "PBE0": 1.56, "ωB97M-V": 1.56, "Hartree–Fock": 1.57, "MP2": 1.562, "CCSD(T)": 1.563, "ZBL": 1.71, "Kr–C": 1.579, "Molière": 1.632}, "formulas'_errors_in_%_of_r²SCAN's_distance": {"ZBL": 9.7, "Kr–C": 1.3, "Molière": 4.7}, "of_the_methods_but_Hartree–Fock": {"spread_in_%_of_r²SCAN's_distance": 1.4, "against_ZBL": "all stop the atoms closer together"}}, {"energy_eV": 30, "distance_Å": {"r²SCAN": 1.29, "LDA": 1.28, "PBE0": 1.29, "ωB97M-V": 1.291, "Hartree–Fock": 1.296, "MP2": 1.292, "CCSD(T)": 1.293, "ZBL": 1.37, "Kr–C": 1.295, "Molière": 1.36}, "formulas'_errors_in_%_of_r²SCAN's_distance": {"ZBL": 6.1, "Kr–C": 0.3, "Molière": 5.4}, "of_the_methods_but_Hartree–Fock": {"spread_in_%_of_r²SCAN's_distance": 1.0, "against_ZBL": "all stop the atoms closer together"}}, {"energy_eV": 100, "distance_Å": {"r²SCAN": 1.004, "LDA": 0.999, "PBE0": 1.003, "ωB97M-V": 1.005, "Hartree–Fock": 1.006, "MP2": 1.006, "CCSD(T)": 1.007, "ZBL": 1.045, "Kr–C": 1.001, "Molière": 1.074}, "formulas'_errors_in_%_of_r²SCAN's_distance": {"ZBL": 4.1, "Kr–C": -0.2, "Molière": 7.0}, "of_the_methods_but_Hartree–Fock": {"spread_in_%_of_r²SCAN's_distance": 0.7, "against_ZBL": "all stop the atoms closer together"}}, {"energy_eV": 300, "distance_Å": {"r²SCAN": 0.759, "LDA": 0.757, "PBE0": 0.759, "ωB97M-V": 0.759, "Hartree–Fock": 0.76, "MP2": 0.76, "CCSD(T)": 0.76, "ZBL": 0.788, "Kr–C": 0.76, "Molière": 0.826}, "formulas'_errors_in_%_of_r²SCAN's_distance": {"ZBL": 3.9, "Kr–C": 0.1, "Molière": 8.8}, "of_the_methods_but_Hartree–Fock": {"spread_in_%_of_r²SCAN's_distance": 0.5, "against_ZBL": "all stop the atoms closer together"}}, {"energy_eV": 1000, "distance_Å": {"r²SCAN": 0.534, "LDA": 0.533, "PBE0": 0.533, "ωB97M-V": 0.534, "Hartree–Fock": 0.534, "MP2": 0.534, "CCSD(T)": 0.534, "ZBL": 0.551, "Kr–C": 0.534, "Molière": 0.577}, "formulas'_errors_in_%_of_r²SCAN's_distance": {"ZBL": 3.2, "Kr–C": 0.0, "Molière": 8.2}, "of_the_methods_but_Hartree–Fock": {"spread_in_%_of_r²SCAN's_distance": 0.2, "against_ZBL": "all stop the atoms closer together"}}, {"energy_eV": 3000, "distance_Å": {"r²SCAN": 0.364, "LDA": 0.3636, "PBE0": 0.3639, "ωB97M-V": 0.364, "Hartree–Fock": 0.3641, "MP2": 0.364, "CCSD(T)": 0.3641, "ZBL": 0.3765, "Kr–C": 0.366, "Molière": 0.3821}, "formulas'_errors_in_%_of_r²SCAN's_distance": {"ZBL": 3.4, "Kr–C": 0.5, "Molière": 5.0}, "of_the_methods_but_Hartree–Fock": {"spread_in_%_of_r²SCAN's_distance": 0.1, "against_ZBL": "all stop the atoms closer together"}}]}, "momentum_transfer_cross_section": {"about": "The classical scattering integral of 1 − cos θ over the impact area, at that energy in the centre-of-mass frame, by our own quadrature. A calculated curve counts only where it's positive, so the pair's attraction is left out. The nuclear stopping is the energy that the moving atom loses to one at rest, integrated over the impact area, and so is that area times half its loss in a head-on collision. It's for the elements' mean masses, and leaves out electronic stopping.", "values": [{"energy_eV": 100, "area_Å²": {"r²SCAN": 3.72, "LDA": 3.68, "PBE0": 3.71, "ωB97M-V": 3.72, "Hartree–Fock": 3.73, "MP2": 3.73, "CCSD(T)": 3.74, "ZBL": 4.05, "Kr–C": 3.7, "Molière": 4.2}, "formulas'_errors_in_%_of_r²SCAN's_area": {"ZBL": 8.9, "Kr–C": -0.5, "Molière": 12.9}, "nuclear_stopping": {"Ne on Hg": {"energy_in_the_laboratory_eV": 110, "eV_Å²": {"r²SCAN": 68.0, "ZBL": 74.0}}, "Hg on Ne": {"energy_in_the_laboratory_eV": 1094, "eV_Å²": {"r²SCAN": 676.0, "ZBL": 736.0}}}}, {"energy_eV": 300, "area_Å²": {"r²SCAN": 2.21, "LDA": 2.19, "PBE0": 2.2, "ωB97M-V": 2.21, "Hartree–Fock": 2.21, "MP2": 2.22, "CCSD(T)": 2.22, "ZBL": 2.37, "Kr–C": 2.2, "Molière": 2.58}, "formulas'_errors_in_%_of_r²SCAN's_area": {"ZBL": 7.6, "Kr–C": -0.2, "Molière": 17.0}, "nuclear_stopping": {"Ne on Hg": {"energy_in_the_laboratory_eV": 330, "eV_Å²": {"r²SCAN": 121.0, "ZBL": 130.0}}, "Hg on Ne": {"energy_in_the_laboratory_eV": 3282, "eV_Å²": {"r²SCAN": 1200.0, "ZBL": 1290.0}}}}, {"energy_eV": 1000, "area_Å²": {"r²SCAN": 1.13, "LDA": 1.13, "PBE0": 1.13, "ωB97M-V": 1.13, "Hartree–Fock": 1.13, "MP2": 1.13, "CCSD(T)": 1.13, "ZBL": 1.21, "Kr–C": 1.13, "Molière": 1.34}, "formulas'_errors_in_%_of_r²SCAN's_area": {"ZBL": 7.0, "Kr–C": 0.1, "Molière": 18.6}, "nuclear_stopping": {"Ne on Hg": {"energy_in_the_laboratory_eV": 1101, "eV_Å²": {"r²SCAN": 207.0, "ZBL": 221.0}}, "Hg on Ne": {"energy_in_the_laboratory_eV": 10940, "eV_Å²": {"r²SCAN": 2050.0, "ZBL": 2200.0}}}}, {"energy_eV": 3000, "area_Å²": {"r²SCAN": 0.558, "LDA": 0.556, "PBE0": 0.557, "ωB97M-V": 0.558, "Hartree–Fock": 0.558, "MP2": 0.558, "CCSD(T)": 0.558, "ZBL": 0.593, "Kr–C": 0.559, "Molière": 0.635}, "formulas'_errors_in_%_of_r²SCAN's_area": {"ZBL": 6.4, "Kr–C": 0.3, "Molière": 13.9}, "nuclear_stopping": {"Ne on Hg": {"energy_in_the_laboratory_eV": 3302, "eV_Å²": {"r²SCAN": 306.0, "ZBL": 325.0}}, "Hg on Ne": {"energy_in_the_laboratory_eV": 32821, "eV_Å²": {"r²SCAN": 3040.0, "ZBL": 3230.0}}}}]}, "electronic_states": {"about": "In r²SCAN. The screening is the energy as a share of the bare nuclei's repulsion. The spin is the excess of electrons with one spin over those with the other, or 2S. Where S² is well over S(S + 1), the determinant mixes several spin states, and its spin needn't be the true ground state's. Other methods' spins are given where their lowest configuration's differs. A dipole is positive if the second atom's end is. The next configuration's energy is over the lowest's, and is given only where one that was run lies within 1 eV. It has to differ in its numbers of σ, π, δ or φ electrons, or of doubly filled orbitals.", "values": [{"distance_Å": 0.25, "screening": 0.167, "electrons": "33 σ, 37 π, 16 δ, 4 φ", "spin": 2, "S²": 2.0, "highest_filled_level_eV": -2.07, "dipole_D": -1.62, "next_configuration_eV": 0.4, "starts_tried": 16}, {"distance_Å": 0.3, "screening": 0.129, "electrons": "32 σ, 38 π, 16 δ, 4 φ", "spin": 2, "S²": 2.01, "highest_filled_level_eV": -2.64, "dipole_D": -2.81, "next_configuration_eV": 0.75, "starts_tried": 11}, {"distance_Å": 0.35, "screening": 0.101, "electrons": "32 σ, 38 π, 16 δ, 4 φ", "spin": 2, "S²": 2.01, "highest_filled_level_eV": -3.19, "dipole_D": -2.94, "next_configuration_eV": 0.96, "starts_tried": 11}, {"distance_Å": 0.4, "screening": 0.0809, "electrons": "33 σ, 37 π, 16 δ, 4 φ", "spin": 2, "S²": 2.01, "highest_filled_level_eV": -3.95, "dipole_D": 0.76, "next_configuration_eV": 0.56, "starts_tried": 11}, {"distance_Å": 0.45, "screening": 0.0655, "electrons": "33 σ, 37 π, 16 δ, 4 φ", "spin": 2, "S²": 2.01, "highest_filled_level_eV": -4.26, "dipole_D": 1.16, "starts_tried": 11}, {"distance_Å": 0.5, "screening": 0.0532, "electrons": "33 σ, 37 π, 16 δ, 4 φ", "spin": 2, "S²": 2.01, "highest_filled_level_eV": -5.09, "dipole_D": 2.02, "next_configuration_eV": 0.91, "starts_tried": 13}, {"distance_Å": 0.6, "screening": 0.0355, "electrons": "32 σ, 38 π, 16 δ, 4 φ", "spin": 2, "S²": 2.01, "highest_filled_level_eV": -5.39, "dipole_D": -1.01, "starts_tried": 13}, {"distance_Å": 0.7, "screening": 0.0244, "electrons": "32 σ, 38 π, 16 δ, 4 φ", "spin": 2, "S²": 2.02, "highest_filled_level_eV": -4.82, "dipole_D": -1.94, "starts_tried": 15}, {"distance_Å": 0.8, "screening": 0.0171, "electrons": "32 σ, 38 π, 16 δ, 4 φ", "spin": 2, "S²": 2.02, "highest_filled_level_eV": -4.06, "dipole_D": -1.63, "starts_tried": 10}, {"distance_Å": 0.9, "screening": 0.0122, "electrons": "32 σ, 38 π, 16 δ, 4 φ", "spin": 2, "S²": 2.01, "highest_filled_level_eV": -3.63, "dipole_D": -1.16, "starts_tried": 11}, {"distance_Å": 1.0, "screening": 0.00882, "electrons": "32 σ, 38 π, 16 δ, 4 φ", "spin": 2, "S²": 2.01, "highest_filled_level_eV": -3.35, "dipole_D": -1.09, "next_configuration_eV": 0.54, "starts_tried": 12}, {"distance_Å": 1.1, "screening": 0.00637, "electrons": "33 σ, 37 π, 16 δ, 4 φ", "spin": 2, "S²": 2.0, "highest_filled_level_eV": -2.91, "dipole_D": -4.74, "next_configuration_eV": 0.89, "starts_tried": 12}, {"distance_Å": 1.2, "screening": 0.00459, "electrons": "34 σ, 36 π, 16 δ, 4 φ", "spin": 0, "S²": 0.0, "highest_filled_level_eV": -2.69, "dipole_D": -5.73, "spin_in_other_methods": {"Hartree–Fock": 2}, "next_configuration_eV": 0.09, "starts_tried": 11}, {"distance_Å": 1.3, "screening": 0.00325, "electrons": "34 σ, 36 π, 16 δ, 4 φ", "spin": 0, "S²": 0.0, "highest_filled_level_eV": -3.11, "dipole_D": -5.66, "starts_tried": 8}, {"distance_Å": 1.4, "screening": 0.00231, "electrons": "34 σ, 36 π, 16 δ, 4 φ", "spin": 0, "S²": 0.0, "highest_filled_level_eV": -3.67, "dipole_D": -5.03, "starts_tried": 8}, {"distance_Å": 1.5, "screening": 0.00164, "electrons": "34 σ, 36 π, 16 δ, 4 φ", "spin": 0, "S²": 0.0, "highest_filled_level_eV": -4.25, "dipole_D": -4.33, "starts_tried": 8}, {"distance_Å": 1.6, "screening": 0.00118, "electrons": "34 σ, 36 π, 16 δ, 4 φ", "spin": 0, "S²": 0.0, "highest_filled_level_eV": -4.78, "dipole_D": -3.71, "starts_tried": 5}, {"distance_Å": 1.8, "screening": 0.000614, "electrons": "34 σ, 36 π, 16 δ, 4 φ", "spin": 0, "S²": 0.0, "highest_filled_level_eV": -5.59, "dipole_D": -2.67, "starts_tried": 5}, {"distance_Å": 2.0, "screening": 0.000324, "electrons": "34 σ, 36 π, 16 δ, 4 φ", "spin": 0, "S²": 0.0, "highest_filled_level_eV": -6.11, "dipole_D": -1.88, "starts_tried": 5}, {"distance_Å": 2.2, "screening": 0.00017, "electrons": "34 σ, 36 π, 16 δ, 4 φ", "spin": 0, "S²": 0.0, "highest_filled_level_eV": -6.44, "dipole_D": -1.29, "starts_tried": 5}, {"distance_Å": 2.4, "screening": 8.79e-05, "electrons": "34 σ, 36 π, 16 δ, 4 φ", "spin": 0, "S²": 0.0, "highest_filled_level_eV": -6.65, "dipole_D": -0.86, "starts_tried": 5}, {"distance_Å": 2.6, "screening": 4.33e-05, "electrons": "34 σ, 36 π, 16 δ, 4 φ", "spin": 0, "S²": 0.0, "highest_filled_level_eV": -6.79, "dipole_D": -0.56, "starts_tried": 5}, {"distance_Å": 2.8, "screening": 1.93e-05, "electrons": "34 σ, 36 π, 16 δ, 4 φ", "spin": 0, "S²": 0.0, "highest_filled_level_eV": -6.88, "dipole_D": -0.35, "starts_tried": 5}, {"distance_Å": 3.0, "screening": 6.88e-06, "electrons": "34 σ, 36 π, 16 δ, 4 φ", "spin": 0, "S²": 0.0, "highest_filled_level_eV": -6.93, "dipole_D": -0.21, "starts_tried": 5}]}, "convergence_with_the_basis": [{"distance_Å": 0.35, "r²SCAN_eV": {"double_zeta": 3353.2, "triple_zeta": 3324.5, "quadruple_zeta": 3321.2}, "triple_over_quadruple_in_%": 0.1}, {"distance_Å": 0.8, "r²SCAN_eV": {"double_zeta": 250.5, "triple_zeta": 246.8, "quadruple_zeta": 246.1}, "triple_over_quadruple_in_%": 0.3}, {"distance_Å": 1.3, "r²SCAN_eV": {"double_zeta": 29.13, "triple_zeta": 28.8, "quadruple_zeta": 28.76}, "triple_over_quadruple_in_%": 0.2}, {"distance_Å": 1.8, "r²SCAN_eV": {"double_zeta": 3.985, "triple_zeta": 3.929, "quadruple_zeta": 3.923}, "triple_over_quadruple_in_%": 0.2}], "against_VASP": {"about": "How close VASP's PAW files can come. These are other runs than those above: r²SCAN without spin and with Fermi smearing of 0.3 eV, for the pair and its atoms, so that both codes treat spin and occupations alike. The values are free energies. VASP had its PBE-made files, a cubic box of 11 Å and the stated cutoff. Its error is against PySCF with all electrons, and includes those of its frozen cores, its overlapping spheres, its cutoff and its box, and that of PySCF's basis. The box's reached 3.5% in tests with Cs, at 3 eV. VASP's error is given as a percentage only where the all-electron repulsion is over 3 eV. A null is a run that didn't converge or finish, as VASP's may not where its spheres overlap far.", "values": [{"distance_Å": 0.9, "all_electrons_eV": 156.6, "VASP_eV": {"Ne and Hg at 400 eV": 166.4, "Ne_GW and Hg_sv_GW at 900 eV": 186.1}, "error_in_%": {"Ne and Hg at 400 eV": 6.3, "Ne_GW and Hg_sv_GW at 900 eV": 18.9}}, {"distance_Å": 1.0, "all_electrons_eV": 101.6, "VASP_eV": {"Ne and Hg at 400 eV": 105.7, "Ne_GW and Hg_sv_GW at 900 eV": 115.2}, "error_in_%": {"Ne and Hg at 400 eV": 4.0, "Ne_GW and Hg_sv_GW at 900 eV": 13.4}}, {"distance_Å": 1.1, "all_electrons_eV": 66.7, "VASP_eV": {"Ne and Hg at 400 eV": 67.26, "Ne_GW and Hg_sv_GW at 900 eV": 72.48}, "error_in_%": {"Ne and Hg at 400 eV": 0.8, "Ne_GW and Hg_sv_GW at 900 eV": 8.7}}, {"distance_Å": 1.2, "all_electrons_eV": 43.75, "VASP_eV": {"Ne and Hg at 400 eV": 43.33, "Ne_GW and Hg_sv_GW at 900 eV": 46.06}, "error_in_%": {"Ne and Hg at 400 eV": -0.9, "Ne_GW and Hg_sv_GW at 900 eV": 5.3}}, {"distance_Å": 1.3, "all_electrons_eV": 28.72, "VASP_eV": {"Ne and Hg at 400 eV": 28.47, "Ne_GW and Hg_sv_GW at 900 eV": 29.59}, "error_in_%": {"Ne and Hg at 400 eV": -0.9, "Ne_GW and Hg_sv_GW at 900 eV": 3.0}}, {"distance_Å": 1.4, "all_electrons_eV": 18.96, "VASP_eV": {"Ne and Hg at 400 eV": 19.07, "Ne_GW and Hg_sv_GW at 900 eV": 19.3}, "error_in_%": {"Ne and Hg at 400 eV": 0.6, "Ne_GW and Hg_sv_GW at 900 eV": 1.8}}, {"distance_Å": 1.5, "all_electrons_eV": 12.62, "VASP_eV": {"Ne and Hg at 400 eV": 12.93, "Ne_GW and Hg_sv_GW at 900 eV": 12.81}, "error_in_%": {"Ne and Hg at 400 eV": 2.5, "Ne_GW and Hg_sv_GW at 900 eV": 1.5}}, {"distance_Å": 1.6, "all_electrons_eV": 8.479, "VASP_eV": {"Ne and Hg at 400 eV": 8.804, "Ne_GW and Hg_sv_GW at 900 eV": 8.612}, "error_in_%": {"Ne and Hg at 400 eV": 3.8, "Ne_GW and Hg_sv_GW at 900 eV": 1.6}}, {"distance_Å": 1.8, "all_electrons_eV": 3.929, "VASP_eV": {"Ne and Hg at 400 eV": 4.095, "Ne_GW and Hg_sv_GW at 900 eV": 3.982}, "error_in_%": {"Ne and Hg at 400 eV": 4.2, "Ne_GW and Hg_sv_GW at 900 eV": 1.4}}, {"distance_Å": 2.0, "all_electrons_eV": 1.865, "VASP_eV": {"Ne and Hg at 400 eV": 1.928, "Ne_GW and Hg_sv_GW at 900 eV": 1.883}}, {"distance_Å": 2.2, "all_electrons_eV": 0.893, "VASP_eV": {"Ne and Hg at 400 eV": 0.918, "Ne_GW and Hg_sv_GW at 900 eV": 0.898}}]}, "run_times": ["a free atom's levels in PySCF, in r²SCAN and then Hartree–Fock, to choose its frozen core, 2 runs (1 atoms): 2 to 8 s each on 16 vCPUs (AMD EPYC).", "all-electron runs of a free atom in PySCF: a search of its configurations in r²SCAN, and then LDA, PBE0, ωB97M-V, Hartree–Fock, MP2 and CCSD(T), 2 runs (1 atoms): 15 to 48 s each on 16 vCPUs (AMD EPYC, Intel Xeon).", "all-electron runs of the pair at each distance in PySCF: a search of its configurations in r²SCAN, and then LDA, PBE0, ωB97M-V, Hartree–Fock, MP2 and CCSD(T) (2 atoms): 2,224 s on 32 vCPUs (AMD EPYC).", "a search of the pair's configurations, in all-electron Hartree–Fock in PySCF (2 atoms): 822 s on 16 vCPUs (AMD EPYC).", "all-electron r²SCAN single points without spin in PySCF, of the pair and its atoms (2 atoms): 82 s on 16 vCPUs (AMD EPYC)."]}